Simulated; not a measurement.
{"material": "amorphous SiO₂/largely crystalline HfO₂ with an oxide layer of Tl, at 3.6×10¹⁴ cations/cm²", "family": "thinner and thicker dipole layers between amorphous silica and largely crystalline hafnia", "design": {"dopant": "Tl", "codopant": null, "share": 50, "cations": 4}, "added_cations_1e14_per_cm2": {"Tl": 3.63}, "method": "Learned potentials made this structure. NEP89 quenched the two films, and PET-MAD relaxed them, and then, with every mass set to 25 u, melted the middle of the stack at 5000 K, held it at 3200 K for 4.5 ps, cooled it to 1400 K in 9 ps and then to 100 K, and relaxed it. r²SCAN at 500 eV (PAW, Γ point, dipole correction) then relaxed it for up to 12 steps, towards 0.12 eV/Å. Atoms tagged 0 stayed where the potentials put them, and those tagged 2 moved as one body. The undoped stacks' and crystalline oxides' values were calculated beforehand in the DFT code, with the same PAW files. A threshold shift is the vacuum step of a blank, which is the same stack with a layer of HfO₂, less this stack's. The blank's layer has as many cations as this one. What HSE06 adds to the blank is taken from a blank with eight. No cell was tested for whether bonds still join the silica to the hafnia.", "check_against_measurements": "At this dose the method failed its check. With La, Al and Y, mean shifts from the blank were 0.165 V off, where predicting no shift gives 0.166, though the three came out in the measured order. From the stack with no layer, which wasn't the check's zero, they were 0.05 V off. The measured values were interpolated or scaled from other doses, and the other elements and quantities are unchecked at this one. No measured shift was compared for Tl.", "limits": "There is no silicon channel, gate metal or fixed charge, and the layer was put at the interface by hand. The potentials have no explicit long-range electrostatics. PET-MAD's energies favour large dipoles more than r²SCAN's do, so it probably exaggerates differences between layers. The slab's free faces can set its gap. The melt's height is fixed by an assumed volume for each oxide, which the added thickness mostly repeats.", "note": "This is one small glass. Its step scatters from glass to glass by 0.6 to 1.2 V, depending on the layer, so only the mean of many is a prediction. A state's shares are as the DFT code divides it among the atoms, and another division would give other shares.", "zero_of_the_shifts": "The blank only adds HfO₂ to HfO₂, which should shift nothing, yet its vacuum step lies 0.21 ± 0.05 V from that of the stack with no layer, for an unknown cause. So the zero of these shifts is unsure by about that much, and those from the blank were mostly more negative than the measured ones.", "threshold_shift_of_all_cells_V": {"mean": -0.675, "standard_error": 0.078, "cells": 127, "mean_from_the_stack_with_no_layer": -0.463}, "r2SCAN": {"vacuum_step_hafnia_less_silica_eV": -1.756, "slab_gap_eV": 3.47, "highest_filled_state_shares": {"Si": 0.03, "O": 0.74, "Hf": 0.0, "Tl": 0.23}, "lowest_empty_state_shares": {"Si": 0.01, "O": 0.39, "Hf": 0.19, "Tl": 0.42}, "threshold_shift_V": 0.418, "largest_force_left_eV_per_angstrom": 0.112, "dopants": {"Tl": {"effective_coordination_number": 4.73, "oxygen_bond_angstrom": 2.725, "share_of_its_oxygens_on_Si": 0.64, "share_of_its_oxygens_on_Hf": 0.64}}, "Si_O_Si_bridges": 43, "oxygens_on_one_Si": 11, "O_O_bonds": 0}, "structure_from_the_learned_potentials": {"cell_angstrom": [10.5, 10.5, 28.0], "elements": "Si O O O O Si Si O O O Si O Si O O Si Si O Si Si O O O O O O O Si O O Si O O O O O O O Si O Si Si O O Si O Si O O O O Si O O O O Si O O O Si O O Si O O Si O O Si Si Si O O O O Hf O O Hf Hf O O O O O Hf O O O O O Hf O O O Hf O O O O O O Hf O O Hf Hf Hf O O O O O Hf O O Hf Hf Hf O O Hf O O Hf O O O O Hf Hf O O Hf O Hf O Hf Hf O Hf Hf O Tl Tl O Tl Tl O", "tags": "111110100100100011010101010011010011110010011010100100100001111001011011112111211211121112121122212211112122121221111112222221212122112222122222111111", "positions_angstrom": [[9.461, 4.094, 11.708], [6.832, 7.61, 12.186], [1.995, 8.466, 11.369], [8.681, 9.237, 13.092], [8.639, 8.725, 18.248], [1.683, 9.349, 5.999], [9.279, 6.643, 9.755], [3.358, 4.165, 8.595], [4.925, 0.256, 5.757], [8.962, 7.797, 10.866], [9.61, 0.079, 6.183], [5.833, 0.377, 8.223], [3.525, 1.924, 11.473], [0.012, 7.313, 8.875], [5.95, 8.423, 5.427], [5.747, 9.278, 8.493], [7.817, 2.503, 10.064], [2.83, 3.315, 11.982], [7.364, 8.308, 6.271], [6.296, 1.014, 12.277], [2.105, 6.207, 7.842], [0.443, 4.112, 12.445], [8.967, 1.576, 6.005], [9.425, 1.012, 14.273], [4.511, 8.769, 7.548], [5.597, 8.8, 10.022], [7.072, 8.589, 7.855], [4.584, 9.181, 5.954], [9.281, 2.783, 10.799], [2.752, 0.56, 11.9], [1.116, 0.447, 8.304], [4.973, 1.977, 12.142], [8.209, 4.13, 6.696], [3.106, 8.949, 5.276], [8.996, 6.7, 13.5], [2.409, 5.978, 12.343], [7.245, 1.214, 10.975], [5.723, 10.003, 12.315], [8.014, 2.541, 6.927], [8.266, 6.064, 8.596], [8.436, 7.782, 12.428], [0.682, 6.831, 7.471], [0.907, 7.991, 6.392], [0.453, 10.232, 12.505], [5.662, 8.573, 11.628], [1.533, 2.036, 8.289], [9.91, 10.061, 13.755], [8.243, 2.182, 8.499], [1.569, 4.876, 10.186], [2.145, 10.183, 7.311], [6.48, 2.259, 6.52], [1.573, 10.049, 11.37], [10.131, 0.107, 7.741], [10.202, 5.732, 6.815], [6.814, 1.308, 13.762], [7.892, 6.78, 6.102], [8.597, 5.654, 7.046], [3.987, 2.076, 7.329], [8.492, 9.428, 5.864], [9.5, 5.392, 10.745], [1.815, 4.557, 11.752], [3.498, 6.584, 10.036], [6.819, 3.718, 10.191], [5.31, 1.259, 6.961], [0.48, 10.253, 5.305], [3.604, 1.9, 9.881], [3.064, 2.584, 8.527], [1.185, 10.436, 9.852], [4.343, 7.801, 12.171], [2.675, 5.5, 9.162], [3.031, 7.229, 11.465], [7.265, 9.703, 17.624], [2.142, 2.984, 16.948], [7.207, 0.172, 19.038], [1.973, 9.395, 20.91], [0.523, 2.865, 18.901], [7.797, 1.329, 15.452], [0.118, 9.351, 15.043], [8.971, 9.395, 20.909], [5.461, 1.573, 18.555], [1.966, 6.94, 18.603], [3.723, 9.069, 22.723], [1.603, 0.257, 16.945], [5.338, 5.576, 17.145], [9.059, 4.01, 17.877], [1.968, 1.422, 20.709], [0.532, 4.239, 17.361], [0.204, 5.685, 18.972], [3.694, 5.534, 19.134], [5.472, 4.143, 20.909], [7.69, 3.484, 15.596], [8.973, 4.147, 20.912], [5.293, 6.964, 18.59], [5.351, 3.048, 17.03], [3.722, 1.376, 22.663], [0.221, 6.628, 22.674], [3.724, 0.008, 21.192], [8.218, 9.868, 16.236], [7.222, 6.627, 22.668], [1.973, 4.147, 20.907], [0.487, 7.954, 17.676], [7.12, 2.834, 18.833], [3.786, 0.299, 18.969], [7.044, 4.308, 17.376], [0.225, 3.817, 22.722], [6.195, 8.473, 17.707], [5.472, 7.922, 22.299], [0.221, 0.01, 21.193], [8.797, 5.065, 14.739], [7.221, 3.817, 22.724], [0.021, 4.511, 15.415], [0.221, 9.07, 22.722], [8.97, 1.423, 20.712], [9.338, 1.393, 16.995], [3.749, 4.171, 17.568], [2.116, 5.569, 17.131], [3.722, 2.788, 18.961], [9.121, 2.146, 18.788], [8.974, 6.781, 18.384], [8.971, 7.923, 22.299], [8.973, 6.674, 20.715], [3.723, 6.627, 22.671], [5.471, 2.671, 22.298], [5.47, 1.422, 20.712], [0.222, 1.377, 22.665], [2.029, 1.429, 18.538], [7.22, 9.068, 22.723], [3.58, 7.99, 18.262], [5.47, 6.67, 20.715], [0.158, 0.277, 19.053], [8.972, 2.672, 22.298], [1.971, 7.924, 22.302], [6.253, 0.533, 16.885], [8.325, 6.064, 16.557], [0.222, 5.262, 21.2], [5.473, 9.393, 20.907], [3.723, 5.26, 21.197], [7.223, 1.376, 22.669], [10.26, 9.851, 17.113], [7.222, 5.259, 21.197], [1.971, 6.674, 20.718], [1.972, 2.672, 22.295], [7.223, 0.01, 21.195], [3.722, 3.818, 22.722], [1.477, 1.896, 14.629], [1.33, 7.151, 14.805], [8.436, 4.138, 12.953], [5.915, 4.655, 12.068], [3.848, 9.573, 16.308], [7.216, 5.821, 18.998]]}, "structure_after_r2SCAN": {"cell_angstrom": [10.5, 10.5, 28.0], "elements": "Si O O O O Si Si O O O Si O Si O O Si Si O Si Si O O O O O O O Si O O Si O O O O O O O Si O Si Si O O Si O Si O O O O Si O O O O Si O O O Si O O Si O O Si O O Si Si Si O O O O Hf O O Hf Hf O O O O O Hf O O O O O Hf O O O Hf O O O O O O Hf O O Hf Hf Hf O O O O O Hf O O Hf Hf Hf O O Hf O O Hf O O O O Hf Hf O O Hf O Hf O Hf Hf O Hf Hf O Tl Tl O Tl Tl O", "tags": "111110100100100011010101010011010011110010011010100100100001111001011011112111211211121112121122212211112122121221111112222221212122112222122222111111", "positions_angstrom": [[9.433, 4.205, 11.67], [6.862, 7.704, 12.209], [2.013, 8.465, 11.385], [8.622, 9.486, 12.967], [8.69, 9.165, 18.039], [1.683, 9.349, 5.999], [9.252, 6.718, 9.724], [3.358, 4.165, 8.595], [4.925, 0.256, 5.757], [8.894, 7.944, 10.738], [9.61, 0.079, 6.183], [5.833, 0.377, 8.223], [3.506, 1.93, 11.447], [0.012, 7.313, 8.875], [5.95, 8.423, 5.427], [5.747, 9.278, 8.493], [7.799, 2.538, 10.041], [2.781, 3.309, 11.938], [7.364, 8.308, 6.271], [6.282, 1.078, 12.206], [2.105, 6.207, 7.842], [0.409, 4.17, 12.416], [8.967, 1.576, 6.005], [9.45, 1.316, 14.013], [4.511, 8.769, 7.548], [5.592, 8.826, 10.031], [7.072, 8.589, 7.855], [4.584, 9.181, 5.954], [9.233, 2.871, 10.805], [2.79, 0.542, 11.888], [1.116, 0.447, 8.304], [4.958, 2.032, 12.086], [8.209, 4.13, 6.696], [3.106, 8.949, 5.276], [9.195, 6.994, 13.333], [2.436, 5.976, 12.332], [7.224, 1.229, 10.901], [5.709, 10.068, 12.319], [8.014, 2.541, 6.927], [8.266, 6.064, 8.596], [8.462, 8.011, 12.316], [0.682, 6.831, 7.471], [0.907, 7.991, 6.392], [0.429, 10.307, 12.362], [5.665, 8.628, 11.64], [1.533, 2.036, 8.289], [9.875, 10.316, 13.596], [8.243, 2.182, 8.499], [1.552, 4.897, 10.17], [2.145, 10.183, 7.311], [6.48, 2.259, 6.52], [1.609, 10.051, 11.332], [10.131, 0.107, 7.741], [10.202, 5.732, 6.815], [6.828, 1.515, 13.636], [7.892, 6.78, 6.102], [8.597, 5.654, 7.046], [3.987, 2.076, 7.329], [8.492, 9.428, 5.864], [9.527, 5.51, 10.736], [1.795, 4.578, 11.733], [3.508, 6.585, 10.032], [6.79, 3.746, 10.155], [5.31, 1.259, 6.961], [0.48, 10.253, 5.305], [3.599, 1.879, 9.862], [3.064, 2.584, 8.527], [1.237, 10.405, 9.818], [4.362, 7.819, 12.169], [2.675, 5.5, 9.162], [3.056, 7.231, 11.459], [7.344, 10.172, 17.408], [2.25, 3.421, 16.719], [7.336, 0.673, 18.789], [2.081, 9.914, 20.658], [0.619, 3.315, 18.668], [7.883, 1.762, 15.248], [0.113, 9.676, 14.901], [9.079, 9.914, 20.656], [5.551, 2.07, 18.309], [2.074, 7.411, 18.356], [3.831, 9.588, 22.47], [1.691, 0.666, 16.721], [5.435, 6.056, 16.897], [9.163, 4.479, 17.656], [2.077, 1.941, 20.456], [0.644, 4.687, 17.151], [0.322, 6.139, 18.742], [3.793, 6.027, 18.882], [5.58, 4.662, 20.656], [7.77, 3.882, 15.433], [9.081, 4.666, 20.66], [5.384, 7.442, 18.332], [5.441, 3.522, 16.79], [3.83, 1.895, 22.41], [0.329, 7.147, 22.421], [3.832, 0.527, 20.94], [8.305, 10.33, 16.048], [7.33, 7.146, 22.416], [2.081, 4.666, 20.655], [0.537, 8.39, 17.49], [7.214, 3.319, 18.604], [3.893, 0.791, 18.719], [7.132, 4.783, 17.16], [0.333, 4.336, 22.469], [6.249, 8.973, 17.465], [5.58, 8.441, 22.046], [0.329, 0.529, 20.941], [8.912, 5.422, 14.578], [7.329, 4.336, 22.471], [0.148, 4.913, 15.211], [0.329, 9.589, 22.469], [9.078, 1.942, 20.459], [9.48, 1.856, 16.733], [3.843, 4.644, 17.322], [2.212, 6.033, 16.884], [3.824, 3.285, 18.728], [9.21, 2.61, 18.525], [9.091, 7.241, 18.155], [9.079, 8.442, 22.047], [9.081, 7.193, 20.462], [3.832, 7.146, 22.418], [5.58, 3.19, 22.046], [5.578, 1.941, 20.46], [0.33, 1.896, 22.412], [2.127, 1.892, 18.282], [7.328, 9.587, 22.47], [3.668, 8.452, 17.958], [5.578, 7.189, 20.462], [0.251, 0.75, 18.816], [9.08, 3.19, 22.045], [2.079, 8.443, 22.05], [6.335, 1.004, 16.66], [8.423, 6.492, 16.325], [0.33, 5.781, 20.947], [5.581, 9.912, 20.654], [3.831, 5.779, 20.945], [7.331, 1.894, 22.417], [10.34, 10.281, 16.914], [7.331, 5.778, 20.944], [2.079, 7.193, 20.465], [2.08, 3.19, 22.042], [7.331, 0.528, 20.943], [3.83, 4.336, 22.47], [1.494, 2.152, 14.505], [1.441, 7.544, 14.593], [8.391, 4.393, 12.881], [5.881, 4.698, 12.012], [4.033, 10.041, 16.002], [7.31, 6.31, 18.755]]}, "run_times": ["melt and quench of 2 cells with the learned potential PET-MAD, 64 runs (150 atoms): 1,851 to 4,333 s each on 4 vCPUs (AMD EPYC, Intel Xeon).", "r²SCAN relaxation, 127 runs (150 atoms): 107 to 1,980 s each on 16 vCPUs (AMD EPYC, Intel Xeon).", "HSE06 single point, 4 runs (150 atoms): 478 to 861 s each on 16 vCPUs (AMD EPYC, Intel Xeon)."]}